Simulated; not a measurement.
{"formula": "NiCu2Zn3", "space_group": "P-3m1", "property": "relaxed structure and formation energy", "method": {"name": "r²SCAN", "program": "dft", "known_error": "On alloys and other crystals with few anions or none in our tests, it missed measured formation enthalpies by 0.05 eV per atom and volumes by 1.5% on average. Its competing phases and elements may have used any of our builds. Put on one zero, their energies agreed within 0.13 meV per atom in nine of ten, but about one magnetic run in fifty ended in another state."}, "notes": ["A learned potential took the relaxation's first steps, and DFT finished it. No distortion of lower symmetry was looked for, except any that an order of spins or orbitals brings, so the crystal may be unstable against one.", "The hull is built from a list of measured and predicted phases of these elements, in the same method. Most of those were relaxed by a learned potential and then loosely by DFT, which in a few left the potential's cell as it was.", "In our tests the cohesive energies of 22 transition metals missed by 0.4 eV per atom on average, and a compound carries its elements' errors in proportion.", "The states at the Fermi level are averaged over about 0.1 eV.", "A label such as Cu1 counts that element's sites, in the structure's order.", "The formation energy is relative to ferromagnetic fcc Ni, fcc Cu and hcp Zn.", "Our list of phases has no other structure of this formula, so none was compared."], "structure": {"cell": {"a": 4.091, "c": 10.044}, "sites": [["Ni", "2d", "1/3", "2/3", 0.1658], ["Cu", "1a", 0, 0, 0], ["Cu", "1b", 0, 0, 0.5], ["Cu", "2d", "1/3", "2/3", 0.6686], ["Zn", "2c", 0, 0, 0.2471], ["Zn", "2d", "1/3", "2/3", 0.4143], ["Zn", "2d", "1/3", "2/3", 0.9172]], "relaxed_in": "r²SCAN", "before_relaxation": {"source": "a calculated one from the Alexandria database", "space_group": "P-3m1", "cell": {"a": 4.154, "c": 10.208}, "sites": [["Ni", "2d", "1/3", "2/3", 0.1651], ["Cu", "1a", 0, 0, 0], ["Cu", "1b", 0, 0, 0.5], ["Cu", "2d", "1/3", "2/3", 0.668], ["Zn", "2c", 0, 0, 0.2471], ["Zn", "2d", "1/3", "2/3", 0.4128], ["Zn", "2d", "1/3", "2/3", 0.917]]}}, "values": {"formation_energy_eV_per_atom": -0.149, "energy_above_hull_meV_per_atom": 9, "cohesive_energy_eV_per_atom": 2.96, "band_gap_eV": 0.0, "states_at_fermi_level_per_eV_per_atom": 0.33, "unenhanced_sommerfeld_coefficient_mJ_per_K2_per_mol_of_atoms": 0.79, "density_g_per_cm3": 8.71, "volume_Å3_per_atom": 12.13, "magnetic_order": "none", "dimensions_of_bonding": 3, "is_polar": false, "nearest_neighbours_Å": {"Cu–Zn": 2.48, "Ni–Zn": 2.5}, "neighbours": {"Ni": "8 Zn at 2.50 Å and 6 Cu at 2.89 Å", "Cu1": "8 Zn (2 at 2.48 and 6 at 2.50 Å) and 6 Ni at 2.89 Å", "Cu2": "8 Zn (6 at 2.51 and 2 at 2.54 Å) and 6 Cu at 2.91 Å", "Cu3": "8 Zn (4 at 2.50, 3 at 2.51 and 1 at 2.55 Å), 3 Ni at 2.89 Å and 3 Cu at 2.91 Å", "Zn1": "5 Cu (1 at 2.48, 3 at 2.51 and 1 at 2.54 Å), 3 Ni at 2.50 Å and 6 Zn (3 at 2.88 and 3 at 2.90 Å)", "Zn2": "1 Ni at 2.50 Å, 7 Cu (3 at 2.50, 3 at 2.51 and 1 at 2.55 Å) and 6 Zn (3 at 2.90 and 3 at 2.92 Å)", "Zn3": "4 Cu at 2.50 Å, 4 Ni at 2.50 Å and 6 Zn (3 at 2.88 and 3 at 2.89 Å)"}, "lowest_mixture_of_other_formulas": [{"formula": "Cu5Zn8", "space_group": "I-43m", "share_of_atoms": 0.456, "formation_energy_eV_per_atom": -0.126, "structure_is_from": "the Materials Project"}, {"formula": "NiZn", "space_group": "P4/mmm", "share_of_atoms": 0.333, "formation_energy_eV_per_atom": -0.254, "structure_is_from": "the Materials Project"}, {"formula": "Cu3Zn", "space_group": "Pm-3m", "share_of_atoms": 0.21, "formation_energy_eV_per_atom": -0.076, "structure_is_by_analogy": true}], "energy_above_that_mixture_meV_per_atom": 9}, "notes_on_the_results": {"notes": ["The relaxed crystal is itself among the listed phases, one from Alexandria.", "No lower state came from starting with parallel or opposed spins."]}, "run_times": {"relaxation_and_ground_state": ["The learned potential PET-OMat, first guess at the structure, which DFT may not use (12 atoms): 8 s on 4 vCPUs (Intel Xeon).", "r²SCAN single point, 8 runs (12 atoms): from 13 s (288 k-points, light settings) to 32 s (243 k-points, spin-polarised, light settings) on 4 vCPUs (Intel Xeon), summing to 2.9 min.", "r²SCAN single point, 4 runs (24 atoms, 144 k-points, spin-polarised, light settings): 20 to 42 s each on 16 vCPUs (Intel Xeon), summing to 2.1 min.", "r²SCAN relaxation (12 atoms, 243 k-points, 6 steps): 13 s on 16 vCPUs (Intel Xeon).", "r²SCAN single point with band energies (12 atoms, 400 k-points, bands at 206 k-points): 20 s on 16 vCPUs (Intel Xeon).", "Together these used 55 vCPU-minutes."]}}